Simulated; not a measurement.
{"formula": "CaFe2(PO4)2(OH)", "space_group": "Pbam", "property": "effective masses", "method": {"name": "r²SCAN+U without spin–orbit coupling or phonons, as the bare bands' conductivity masses, averaged over each edge's carriers at 300 K", "program": "The DFT code and BoltzTraP2 26.3.1"}, "notes": ["A carrier's mass is the harmonic mean over directions.", "The distance to the next band is the least at one k-point, among the states within 0.1 eV of the edge.", "The moments are held in their order, which a real crystal may have lost at 300 K. Another order, even of nearly the same energy, can halve or double a heavy mass.", "Values are capped at 50 mₑ. A heavier mass is only rough, and the interpolation's noise can make it far too light.", "These masses can depend strongly on the U, and with the same U two codes differed by a quarter in one of our tests. Real carriers in such a crystal may hop as small polarons, which are left out.", "The remaining notes are on the crystal's structure and ground state.", "In our tests on oxides, the gap in r²SCAN with a U missed measured ones by 0.5 eV on average, and was about as often too wide as too narrow.", "r²SCAN+U can choose the wrong magnetic order, or give one to a crystal that really has none."], "caution": "Some of these results are doubtful; see the notes after them.", "structure": {"cell": {"a": 9.552, "b": 10.821, "c": 6.421}, "sites": [["Ca", "4g", 0.0768, 0.2645, 0], ["Fe", "4e", 0, 0, 0.2624], ["Fe", "4h", 0.1608, 0.4447, 0.5], ["H", "4h", 0.1758, 0.118, 0.5], ["P", "4g", 0.2048, 0.5222, 0], ["P", "4h", 0.0877, 0.7554, 0.5], ["O", "4g", 0.1322, 0.0349, 0], ["O", "4g", 0.1475, 0.6517, 0], ["O", "4h", 0.0502, 0.615, 0.5], ["O", "4h", 0.1606, 0.0285, 0.5], ["O", "4h", 0.2524, 0.2736, 0.5], ["O", "8i", 0.0229, 0.8139, 0.3041], ["O", "8i", 0.1584, 0.4411, 0.1873]], "relaxed_in": "r²SCAN+U (U = 2.5 eV on Fe)", "starting_structure": "a measured one from the Crystallography Open Database"}, "values": {"electron_mass_mₑ": "over 50", "electron_masses_by_direction_mₑ": {"along b": "over 50", "along c": "over 50", "along a": "over 50"}, "electron_density_of_states_mass_mₑ": 24, "effective_density_of_conduction_states_at_300_K_per_cm3": 2.9e+21, "distance_to_the_next_conduction_band_of_its_spin_eV": 0.0, "hole_mass_mₑ": "over 50", "hole_masses_by_direction_mₑ": {"along a": "over 50", "along c": "over 50", "along b": "over 50"}, "hole_density_of_states_mass_mₑ": 23, "effective_density_of_valence_states_at_300_K_per_cm3": 2.8e+21, "distance_to_the_next_valence_band_of_its_spin_eV": 0.0}, "ground_state": {"method": "r²SCAN+U", "program": "dft", "energy_above_hull_meV_per_atom": 0, "magnetic_order": "antiferromagnetic"}, "notes_on_the_results": {"notes": ["Electrons: 160 mₑ along b, 1600 along c and 1900 along a, with a harmonic mean of 400. Their density-of-states mass, with all bands and valleys, is 23.8 mₑ. At the edge's own wavevector, the next band of its spin lies 0.01 eV higher. Among the states within 0.1 eV of the edge, that vertical distance falls to zero.", "Holes: 15000 mₑ along a, 23000 along c and 25000 along b, with a harmonic mean of 20000. Their density-of-states mass, with all bands and valleys, is 23.2 mₑ. Two bands of one spin meet at the edge, to within 5 meV.", "The gap of these bands, 0.65 eV, is well under HSE06's, 1.11, but HSE06 can overstate the gaps of such compounds, so either may be the nearer.", "The magnetic cell is twice as large as the crystal's primitive cell. That folds the bands, so the next band can be the same one, brought from another wavevector."], "on_the_method": {"known_error": "We have no test on magnets or on bands as narrow as its electrons' and holes', whose masses depend strongly on the functional and the U, and whose real carriers often hop as small polarons."}}, "run_times": {"this_property": ["r²SCAN+U single point with band energies, 7 runs (120 atoms, 36 k-points, spin-polarised): from 2.9 min (bands at 1 k-point) to 30 min (bands at 160 k-points) on 16 vCPUs (AMD EPYC), summing to 1.9 h.", "BoltzTraP2, band interpolation and Boltzmann transport (120 atoms, 28 bands, 14 irreducible k-points): 3 s on 4 vCPUs (AMD EPYC).", "Together these used 31 vCPU-hours."]}}